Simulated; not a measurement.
{"material": "amorphous B₅₅Al₂₆Y₁₉ oxide", "family": "silicate glasses and oxynitrides", "design": {"base": "B", "second": "Al", "second_percent": 26, "third": "Y", "third_percent": 19, "fourth": null, "fourth_percent": 0, "nitrogen": 0}, "nominal_atomic_percent": {"Al": 10.4, "B": 22.0, "O": 60.0, "Y": 7.6}, "method": "One cell of this glass, which learned potentials quenched from the melt and DFT then relaxed. One cell's values scatter about the glass's. Springs kept the hot anions from pairing. So fast a quench leaves more disorder than a real glass has, and the composition may really crystallise or unmix. VASP then calculated the cells in r²SCAN+rVV10 at one k-point, without spin. A cell counts as relaxed if no force is over 0.15 eV/Å. A learned potential proposes how the ions follow a strain or a field, and directions in which it slides are pinned. That can leave one cell's modulus a fifth too high. The moduli are Voigt's averages, an upper bound. Neighbours are counted within 1.32 times the cation's usual distance to its three nearest anions, and their means are over the cations. The mean bond length averages each kind of bond's median. The formation energy is from the elements' crystals and molecules, whose runs had their own cutoff and k-meshes, with no correction. The electrons' responses are plain r²SCAN's. The spectrum is of independent electrons on a finer mesh, with the empty bands raised by HSE06's shift. Tauc's line is fitted where α is 30,000 to 200,000 per cm, and no gap is given where it ends well below the cells' lowest transitions. The index is at 633 nm, from ε∞ in a finite field, with that spectrum's dispersion.", "check_against_measurements": {"summary": "Against measurements on dense films and bulk glasses of oxides and oxynitrides, this method's mean error, and its root-mean-square error in a change, were: density 1% low and 5% (45 cases); Young's modulus 18% low and 21% (29 cases); index 1% high and 3% (34 cases); dielectric constant κ 3% low and 37% (76 cases); Tauc gap 13% low and 23% (31 cases, and 1 with no value). Over amorphous materials of all sorts, they were 1% high and 2% for 50 bond lengths, and 1% high and 13% for 53 coordination numbers. No formation energy or thermal conductivity was compared.", "properties": {"density": {"bar": "met", "least_change_taken_as_resolved": "12%"}, "Young's modulus": {"bar": "missed, with an error in a change of 21% (23% among films), against a bar of 11% and 64% for predicting no change", "least_change_taken_as_resolved": "26%"}, "refractive index": {"bar": "missed, with an error in a change of 4.1% among films, against a bar of 3.5% and 19% for predicting no change", "least_change_taken_as_resolved": "7%"}, "dielectric constant κ": {"bar": "missed, with an error in a change of 37% (45% among films), against a bar of 15% and 90% for predicting no change", "least_change_taken_as_resolved": "57%"}, "Tauc gap": {"bar": "missed, with an error in a change of 23%, against a bar of 9% and 39% for predicting no change", "least_change_taken_as_resolved": "26%"}, "mean bond length": {"bar": "missed, with an error in a change of 2.7% among films, against a bar of 2% and 22% for predicting no change", "least_change_taken_as_resolved": "4%"}, "mean coordination number": {"bar": "missed, with an error in a change of 13% (15% among films), against a bar of 10% and 69% for predicting no change", "least_change_taken_as_resolved": "17%"}}}, "atoms_in_the_cell": {"Al": 10, "B": 22, "O": 60, "Y": 8}, "density_g_per_cm3": 3.114, "youngs_modulus_gpa": 70.215, "mean_coordination": 4.3, "mean_bond_length_angstrom": 1.816, "formation_energy_ev_per_atom": -2.997, "bulk_modulus_gpa": 59.525, "shear_modulus_gpa": 26.935, "failures": [], "structure_from_the_learned_potential": {"cubic_cell_side_angstrom": 10.546, "positions_angstrom": {"Al": [[2.041, 5.257, 6.612], [6.874, 2.877, 7.763], [6.831, 5.821, 8.066], [1.516, 10.168, 1.657], [8.589, 8.741, 8.088], [8.822, 0.608, 5.968], [9.48, 9.535, 3.306], [6.643, 9.705, 4.133], [2.311, 2.905, 0.834], [4.876, 0.862, 6.414]], "B": [[10.285, 9.722, 10.188], [6.837, 4.625, 1.47], [7.085, 0.484, 8.337], [6.075, 9.556, 10.23], [5.031, 2.822, 0.966], [8.632, 2.991, 5.636], [2.821, 9.702, 7.315], [3.916, 3.35, 5.353], [1.829, 5.732, 1.325], [1.918, 1.832, 3.015], [2.921, 7.678, 2.0], [1.12, 2.609, 8.979], [10.071, 4.809, 5.134], [0.936, 4.28, 3.083], [8.978, 5.318, 0.3], [5.531, 0.533, 1.688], [9.995, 7.354, 4.243], [2.725, 7.736, 5.678], [4.975, 4.939, 6.683], [10.407, 9.048, 6.029], [5.154, 7.155, 9.918], [8.621, 0.33, 1.188]], "O": [[3.722, 5.422, 7.224], [8.726, 4.309, 5.416], [6.599, 7.999, 3.814], [9.834, 8.205, 6.894], [0.178, 10.464, 2.638], [3.837, 7.143, 9.737], [1.008, 2.416, 10.358], [4.398, 2.082, 5.247], [5.619, 0.067, 0.403], [0.014, 2.23, 8.271], [5.935, 6.0, 6.559], [8.041, 10.357, 7.371], [1.684, 3.171, 2.569], [1.972, 7.1, 1.071], [1.425, 6.044, 8.219], [0.348, 4.552, 6.357], [9.992, 6.222, 4.902], [5.866, 1.082, 7.784], [2.232, 6.531, 5.397], [5.377, 3.868, 7.675], [8.269, 9.711, 1.861], [4.812, 4.413, 5.281], [5.268, 1.855, 1.901], [8.22, 1.56, 1.422], [9.342, 7.72, 3.103], [7.864, 4.358, 8.211], [6.614, 5.58, 2.382], [8.085, 4.358, 0.883], [9.658, 2.092, 5.421], [9.9, 8.794, 9.312], [0.077, 8.567, 4.715], [1.064, 5.456, 2.434], [9.916, 4.739, 10.042], [5.549, 10.237, 5.347], [1.03, 9.627, 0.091], [3.934, 2.787, 0.155], [5.852, 8.216, 0.056], [5.567, 10.272, 2.779], [3.857, 6.904, 2.511], [5.791, 3.931, 0.888], [2.412, 1.192, 1.866], [10.501, 10.405, 6.207], [2.741, 9.041, 2.269], [3.734, 8.266, 4.934], [6.885, 9.78, 9.165], [2.263, 8.498, 6.789], [9.471, 0.207, 0.045], [8.002, 7.098, 8.165], [2.62, 3.663, 5.624], [8.826, 6.614, 0.473], [7.659, 1.684, 8.918], [0.14, 4.025, 4.08], [3.174, 0.191, 6.46], [7.559, 2.311, 6.182], [1.94, 1.32, 4.214], [2.365, 4.751, 0.565], [2.897, 9.77, 8.626], [5.834, 6.034, 9.531], [8.303, 10.235, 4.505], [2.207, 3.136, 8.356]], "Y": [[9.159, 2.551, 10.202], [3.648, 10.278, 4.104], [5.128, 6.502, 4.253], [9.795, 5.666, 7.977], [1.154, 2.11, 6.283], [3.763, 4.712, 9.236], [1.869, 7.946, 9.228], [7.489, 7.559, 1.809]]}}, "structure_relaxed_by_dft": {"cubic_cell_side_angstrom": 10.512, "positions_angstrom": {"Al": [[2.047, 5.207, 6.493], [6.824, 2.814, 7.765], [6.804, 5.751, 8.061], [1.58, 10.156, 1.586], [8.543, 8.68, 8.165], [8.816, 0.579, 5.989], [9.495, 9.443, 3.343], [6.648, 9.663, 4.166], [2.266, 2.981, 0.814], [4.851, 0.845, 6.397]], "B": [[10.236, 9.761, 10.218], [6.898, 4.574, 1.493], [7.06, 0.433, 8.328], [6.031, 9.496, 10.215], [5.015, 2.825, 0.971], [8.611, 2.917, 5.626], [2.82, 9.654, 7.249], [3.933, 3.314, 5.268], [1.805, 5.81, 1.297], [1.893, 1.896, 2.979], [3.0, 7.724, 1.9], [1.067, 2.611, 8.924], [9.991, 4.763, 5.137], [0.897, 4.358, 3.052], [8.997, 5.365, 0.306], [5.528, 0.536, 1.701], [9.895, 7.3, 4.365], [2.682, 7.707, 5.578], [4.99, 4.891, 6.605], [10.432, 8.999, 6.15], [5.09, 7.115, 9.872], [8.569, 0.375, 1.241]], "O": [[3.729, 5.414, 7.085], [8.665, 4.246, 5.456], [6.579, 7.961, 3.848], [9.969, 8.167, 7.105], [0.308, 10.255, 2.683], [3.778, 7.13, 9.63], [0.955, 2.492, 10.311], [4.412, 2.04, 5.187], [5.623, 0.055, 0.42], [10.469, 2.231, 8.222], [5.968, 5.933, 6.517], [8.033, 10.271, 7.374], [1.668, 3.252, 2.562], [1.973, 7.177, 1.033], [1.468, 5.963, 8.134], [0.377, 4.439, 6.292], [9.874, 6.208, 5.116], [5.836, 1.037, 7.774], [2.182, 6.499, 5.294], [5.333, 3.807, 7.601], [8.3, 9.686, 1.906], [4.837, 4.369, 5.182], [5.122, 1.823, 1.907], [8.086, 1.58, 1.453], [9.287, 7.618, 3.189], [7.817, 4.279, 8.235], [6.589, 5.543, 2.375], [8.186, 4.369, 0.959], [9.647, 2.046, 5.356], [9.734, 8.779, 9.475], [0.0, 8.514, 4.824], [1.079, 5.547, 2.435], [9.898, 4.815, 9.954], [5.526, 10.169, 5.36], [1.064, 9.693, 0.005], [3.91, 2.92, 0.17], [5.77, 8.166, 0.073], [5.625, 10.253, 2.8], [3.914, 6.903, 2.394], [5.947, 3.786, 0.887], [2.337, 1.273, 1.801], [10.505, 10.366, 6.28], [2.895, 9.099, 2.133], [3.681, 8.247, 4.824], [6.851, 9.688, 9.145], [2.238, 8.465, 6.702], [9.488, 0.318, 0.144], [7.97, 7.035, 8.127], [2.633, 3.633, 5.534], [8.778, 6.649, 0.5], [7.616, 1.628, 8.926], [0.018, 4.106, 3.98], [3.142, 0.202, 6.41], [7.571, 2.209, 6.208], [1.94, 1.359, 4.168], [2.286, 4.82, 0.512], [2.938, 9.69, 8.559], [5.765, 5.981, 9.495], [8.31, 10.166, 4.531], [2.182, 3.078, 8.279]], "Y": [[9.079, 2.608, 10.165], [3.659, 10.287, 4.053], [5.105, 6.465, 4.199], [9.779, 5.644, 7.861], [1.173, 2.066, 6.261], [3.639, 4.75, 9.116], [1.799, 7.928, 9.14], [7.438, 7.553, 1.836]]}}, "run_times": ["melt and quench on the learned potential PET-MAD-S 1.6 (with VASP's single points, to correct its pressure), 6 runs (100 atoms): 7,512 to 9,359 s each on 4 vCPUs (AMD EPYC).", "r²SCAN+rVV10 relaxation in VASP, 6 runs (100 atoms): 289 to 448 s each on 16 vCPUs (AMD EPYC, Intel Xeon).", "r²SCAN response to a field in VASP, 4 runs (100 atoms): 852 to 1,066 s each on 16 vCPUs (AMD EPYC, Intel Xeon).", "r²SCAN+rVV10 force constants in VASP, 4 runs (100 atoms): 398 to 530 s each on 16 vCPUs (AMD EPYC, Intel Xeon).", "r²SCAN+rVV10 elastic constants in VASP, 6 runs (100 atoms): 588 to 1,142 s each on 16 vCPUs (AMD EPYC, Intel Xeon).", "HSE06 levels in VASP, 4 runs (100 atoms): 97 to 204 s each on 16 vCPUs (AMD EPYC, Intel Xeon).", "r²SCAN optical spectrum in VASP, 4 runs (100 atoms): 503 to 747 s each on 16 vCPUs (AMD EPYC, Intel Xeon)."]}